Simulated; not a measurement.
{"formula": "ZnNiMnF6", "space_group": "P-31c", "property": "a calculation that gave no result", "of": {"calculation": "magnetocrystalline anisotropy", "settings": {"functional": "r2SCAN", "self-consistent": false}}, "method": {"name": "magnetocrystalline anisotropy, for the crystal as relaxed in r²SCAN+U (U = 2.4 eV on Ni and 1.7 eV on Mn)", "program": "dft"}, "notes": ["The remaining notes are on the crystal's structure and ground state.", "In our tests on five chlorides and bromides, the gap in r²SCAN with a U was up to 1.5 eV too narrow. We have tested no fluoride, whose gap may be several eV too narrow.", "r²SCAN+U can choose the wrong magnetic order, or give one to a crystal that really has none."], "structure": {"cell": {"a": 5.171, "c": 9.19}, "sites": [["Zn", "2c", "1/3", "2/3", 0.25], ["Ni", "2d", "2/3", "1/3", 0.25], ["Mn", "2b", 0, 0, 0], ["F", "12i", 0.003, 0.3434, 0.632]], "relaxed_in": "r²SCAN+U (U = 2.4 eV on Ni and 1.7 eV on Mn)", "starting_structure": "a calculated one from the Alexandria database"}, "ground_state": {"method": "r²SCAN+U", "program": "dft", "energy_above_hull_meV_per_atom": 10, "magnetic_order": "ferrimagnetic"}, "notes_on_the_results": {"notes": ["The anisotropy is not settled, since the spins' response to spin–orbit coupling comes out unstable. An unstable response may be the method's fault, or the calculated collinear order may be no minimum."]}, "run_times": {"this_calculation": ["r²SCAN single point with force-theorem magnetic anisotropy, stopped by an error, 3 runs (18 atoms, 48 k-points, spin-polarised): 24 to 32 s each on 16 vCPUs (AMD EPYC), summing to 82 s."]}}